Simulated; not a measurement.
{"formula": "CsGdMnS3", "space_group": "Cmcm", "property": "refractive index and optical absorption", "method": {"name": "r²SCAN+rVV10 by independent particles, moved to HSE06's gap, without excitons, local fields, phonons or spin–orbit coupling", "program": "dft", "known_error": "We have no test on magnets, and in our tests on 54 other crystals with direct gaps over 1.2 eV, it missed the refractive index measured below the gap by 3% on average."}, "notes": ["The onsets share the error of HSE06's gap. In our tests on 44 magnetic insulators of 3d metals, HSE06 missed the measured gap, mostly an edge of absorption, by 0.7 eV on average, and was usually too wide.", "The remaining notes are on the crystal's structure and ground state.", "Without a U, the gap in r²SCAN+rVV10 of a compound with moments on an open d shell can be several times too narrow.", "r²SCAN+rVV10 can choose the wrong magnetic order, or give one to a crystal that really has none."], "values": {"refractive_index_at_long_wavelengths": 2.16, "electronic_permittivity": 4.68, "refractive_index_at_589_nm": 2.27, "refractive_index_at_589_nm_by_polarisation": {"along a": 2.32, "along b": 2.13, "along c": 2.35}, "birefringence_at_long_wavelengths": 0.167, "birefringence_at_589_nm": 0.221, "abbe_number": 14, "onset_of_direct_absorption_at_1_per_μm_eV": 3.3, "onset_above_band_gap_eV": 0.22, "onset_of_direct_absorption_at_10_per_μm_eV": 3.76, "direct_absorption_at_589_nm_per_μm": 0, "efficiency_of_an_ideal_solar_cell_0.5_μm_thick_by_direct_absorption_percent": 2.2}, "structure": {"cell": {"a": 4.063, "b": 15.219, "c": 10.741}, "sites": [["Cs", "4c", 0, 0.2629, 0.25], ["Gd", "4a", 0, 0, 0], ["Mn", "4c", 0, 0.5406, 0.25], ["S", "4c", 0, 0.9521, 0.25], ["S", "8f", 0, 0.3831, 0.5594]], "relaxed_in": "r²SCAN+rVV10", "starting_structure": "a calculated one from the Open Quantum Materials Database"}, "ground_state": {"method": "r²SCAN+rVV10", "program": "dft", "energy_above_hull_meV_per_atom": 0, "magnetic_order": "antiferromagnetic"}, "notes_on_the_results": {"notes": ["Every transition is moved up by 1.09 eV, which makes the least direct gap 3.13 eV, as in HSE06. The band gap in HSE06 is 3.09 eV, and without phonons nothing is absorbed between the two.", "The transition across r²SCAN+rVV10's least direct gap is forbidden or nearly so: its Kane energy 2|p|²/m is under 0.01 eV. The first transition at that point whose mean Kane energy is 1 eV or more lies 2.51 eV higher.", "Some polarisation reaches 1 per μm at 3.29 eV, and at 3.48 eV all of them do, a spread of 0.19 eV. By axis, it is first reached at 3.29 eV along a, 3.48 eV along b and 3.30 eV along c.", "Up to 10 eV, the mean ε₂, smoothed by 0.1 eV, has peaks of 3.6 at 3.9 eV, 4.3 at 4.9 eV and 5.5 at 7.8 eV.", "Sunlight (AM1.5G) offers 1.4 mA/cm² above the band gap of 3.09 eV, of which a film 500 nm thick on a mirror, with no reflection at its front, absorbs 0.9. With only the radiative loss of a perfect absorber with that gap, a film's efficiency would be 2.2%.", "In a magnet one shift for all transitions is crude, and those within an ion's own shell, which colour many such crystals, are missing. Its magnetic order, with its orbitals, has less symmetry than the given structure, and so adds to any difference between polarisations. Domains, or warmth, would average that part out. r²SCAN+rVV10 misplaces the f levels of Gd, so the transitions from or to them are unreliable."]}, "run_times": {"this_property": ["HSE06 single point with band energies (24 atoms, 12 k-points, bands at 7 k-points, spin-polarised): 70 s on 32 vCPUs (Intel Xeon).", "r²SCAN+rVV10 single point with independent-particle optics (24 atoms, 60 k-points, 306 bands, k·p interpolation between the k-points, spin-polarised): 4.3 min on 16 vCPUs (AMD EPYC).", "r²SCAN+rVV10 single point with independent-particle optics (24 atoms, 60 k-points, 1 k-point for the optics, 112 empty bands, spin-polarised): 2.4 min on 16 vCPUs (AMD EPYC).", "Together these used 2.4 vCPU-hours."]}}